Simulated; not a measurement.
{"formula": "LaIn3", "space_group": "I4/mmm", "property": "relaxed structure and formation energy", "method": {"name": "r²SCAN", "program": "dft", "known_error": "On alloys and other crystals with few anions or none in our tests, it missed measured formation enthalpies by 0.05 eV per atom and volumes by 1.5% on average. Its competing phases and elements may have used any of our builds. Put on one zero, their energies agreed within 0.13 meV per atom in nine of ten, but about one magnetic run in fifty ended in another state."}, "notes": ["A learned potential took the relaxation's first steps, and DFT finished it. No distortion of lower symmetry was looked for, except any that an order of spins or orbitals brings, so the crystal may be unstable against one.", "The hull is built from a list of measured and predicted phases of these elements, in the same method. Most of those were relaxed by a learned potential and then loosely by DFT, which in a few left the potential's cell as it was.", "The states at the Fermi level are averaged over about 0.1 eV.", "A label such as In1 counts that element's sites, in the structure's order.", "The formation energy is relative to double hcp La and tetragonal In."], "caution": "Some of these results are doubtful; see the notes after them.", "values": {"formation_energy_eV_per_atom": -0.527, "energy_above_hull_meV_per_atom": 71, "cohesive_energy_eV_per_atom": 3.31, "band_gap_eV": 0.0, "states_at_fermi_level_per_eV_per_atom": 0.59, "unenhanced_sommerfeld_coefficient_mJ_per_K2_per_mol_of_atoms": 1.39, "density_g_per_cm3": 7.31, "volume_Å3_per_atom": 27.43, "magnetic_order": "none", "dimensions_of_bonding": 3, "is_polar": false, "nearest_neighbours_Å": {"In–In": 3.32, "La–In": 3.33}, "neighbours": {"La": "12 In (4 at 3.33, 4 at 3.35 and 4 at 3.48 Å) [cuboctahedron]", "In1": "8 In (4 at 3.32 and 4 at 3.45 Å) and 4 La at 3.35 Å [cuboctahedron]", "In2": "8 In (4 at 3.32 and 4 at 3.39 Å) and 4 La at 3.48 Å [cuboctahedron]", "In3": "4 La at 3.33 Å and 8 In (4 at 3.39 and 4 at 3.45 Å) [cuboctahedron]"}, "lowest_mixture_of_other_formulas": [{"formula": "LaIn4", "space_group": "Imma", "share_of_atoms": 0.625, "formation_energy_eV_per_atom": -0.478, "structure_is_from": "Alexandria"}, {"formula": "LaIn2", "space_group": "Imma", "share_of_atoms": 0.375, "formation_energy_eV_per_atom": -0.67, "structure_is_from": "the Materials Project"}], "energy_above_that_mixture_meV_per_atom": 23}, "measured": ["Measured on LaIn3 (AuCu3 type, Pm-3m): Sommerfeld coefficient 1.57 mJ/(K²·mol of atoms).", "Measured on LaIn3 (Pm-3m): Sommerfeld coefficient 1.57 mJ/(K² mol of atoms).", "Measured on LaIn3 (AuCu3 type, Pm-3m): band gap 0 eV (a metal, no gap).", "Measured on LaIn3 (Pm-3m): band gap 0 eV (a metal, no gap).", "Measured on LaIn3 (AuCu3 type, Pm-3m): formation enthalpy -209 kJ/mol (298 K, calorimetry).", "Measured on LaIn3 (AuCu3 type, Pm-3m): formation enthalpy -209 kJ/mol, or -0.542 eV/atom (298 K, calorimetry)."], "structure": {"cell": {"a": 4.701, "c": 19.857}, "sites": [["La", "4e", 0, 0, 0.1204], ["In", "4c", 0, 0.5, 0], ["In", "4d", 0, 0.5, 0.25], ["In", "4e", 0, 0, 0.373]], "relaxed_in": "r²SCAN", "before_relaxation": {"source": "a calculated one from the Alexandria database", "space_group": "I4/mmm", "cell": {"a": 4.705, "c": 20.011}, "sites": [["La", "4e", 0, 0, 0.1203], ["In", "4c", 0, 0.5, 0], ["In", "4d", 0, 0.5, 0.25], ["In", "4e", 0, 0, 0.3746]]}}, "notes_on_the_results": {"notes": ["The crystal lies 71 meV per atom above another structure of this formula, one built by analogy with a form of LaAl₃, in space group P6_3/mmc. That structure has a formation energy of −0.598 eV per atom and 27.2 Å³ per atom, and is listed with 8 atoms in its primitive cell. On its own mesh of k-points, that structure's gap is zero in r²SCAN.", "Another structure of this formula, one from the Materials Project in space group Pm-3m, lies 62 meV per atom below the crystal.", "No lower state came from starting with parallel or opposed spins."]}, "run_times": {"relaxation_and_ground_state": ["The learned potential PET-MAD, first guess at the structure, which DFT may not use (8 atoms): 13 s on 4 vCPUs (AMD EPYC).", "r²SCAN single point, 8 runs: from 9 s (8 atoms, 144 k-points, light settings) to 26 s (16 atoms, 72 k-points, spin-polarised, light settings) on 4 vCPUs (Intel Xeon), summing to 2.3 min.", "r²SCAN single point, 2 runs (16 atoms, 72 k-points, spin-polarised, light settings): 10 to 12 s each on 16 vCPUs (Intel Xeon).", "r²SCAN relaxation, 2 runs (8 atoms): 15 s (243 k-points, 7 steps) and 15 s (512 k-points, 5 steps) on 16 vCPUs (Intel Xeon).", "r²SCAN single point with band energies (8 atoms, 243 k-points, bands at 127 k-points): 8 s on 16 vCPUs (Intel Xeon).", "Together these used 26 vCPU-minutes."]}}